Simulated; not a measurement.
{"formula": "Cu2MgSiTe3S", "space_group": "Cm", "property": "point defect", "of": {"defect": "interstitial H"}, "method": {"name": "r²SCAN+rVV10 supercell at one k-point, searched from several starting structures in PBEsol, corrected for its size, and set against HSE06's band edges", "program": "VASP 6.6.1, with our DFT code for the band edges and the permittivity, and pydefect 0.10.1 for the correction", "known_error": "Hydrogen's levels were 0.07 eV from measured ones on average in eight semiconductors; formation energies were 0.5 eV off for Schottky and Frenkel pairs, nearly all in halides, and a like calculation of neutral oxygen vacancies was 0.8 eV off."}, "notes": ["Charges from +1 to −1 were calculated, in a supercell of 48 atoms whose images lie 10.9 Å apart. There, at one mean-value k-point, away from Γ, VASP relaxed twelve defect structures with PBEsol, and then, with r²SCAN+rVV10, the best at each charge that the defect held. A relaxation stops, often at its first step in the second functional, once it is predicted to gain under 4 meV more in the first or 8 meV in the second, and that gain is counted. One that runs out of steps may have up to 50 meV left. The size correction (after Kumagai and Oba) uses a static permittivity of 9.8 to 10.7 by axis.", "H₂ is taken as no richer than at 1000 K and 1 bar, and all else is at 0 K. Steam and hydrogen's other gaseous compounds are counted only as solids at 0 K, so in a crystal that hydrogen reduces easily the true formation energy is higher.", "Only its likeliest places were calculated, so a lower one may have been missed. Only the nearest neighbours are listed, so longer bonds may be left out.", "The remaining notes are on the crystal's structure and ground state.", "r²SCAN+rVV10 puts Cu's and Ag's filled d levels too high, so such a compound's gap is typically 0.6 to 1.1 eV too narrow, and can close."], "values": {"host_band_gap_eV": 1.72, "stable_charges": [1, -1], "transition_levels": [{"charges": "+1/-1", "above_valence_band_eV": 0.46, "below_conduction_band_eV": 1.26}], "formation_energy_with_fermi_level_at_valence_band_top_eV": {"+1": 1.17, "-1": 2.09}, "formation_energy_with_fermi_level_in_mid_gap_eV": 1.23, "growth_for_these_energies": {"favours_the_defect": "most", "chemical_potentials_from_elements_at_0_K_eV": {"H": -0.71}, "in_equilibrium_with": ["H₂ gas at 1000 K and 1 bar"]}}, "structure": {"cell": {"a": 8.384, "b": 8.391, "c": 6.968, "beta": 125.8}, "sites": [["Cu", "4b", 0, 0.225, 0], ["Mg", "2a", 0.4545, 0, 0.4455], ["Si", "2a", 0.0048, 0, 0.4664], ["Te", "2a", 0.6314, 0, 0.2041], ["Te", "4b", 0.1253, 0.2365, 0.7413], ["S", "2a", 0.0916, 0, 0.2256]], "relaxed_in": "r²SCAN+rVV10", "starting_structure": "a calculated one from the Open Quantum Materials Database"}, "ground_state": {"method": "r²SCAN+rVV10", "program": "our DFT code", "energy_above_hull_meV_per_atom": 87, "magnetic_order": "none"}, "notes_on_the_results": {"notes": ["Aligned by the mean electrostatic potential, HSE06's valence-band top lies 0.47 eV below r²SCAN+rVV10's, and its conduction-band bottom 0.07 eV above r²SCAN+rVV10's, whose gap is 1.18 eV with the supercell's settings. These values leave out spin–orbit coupling, which narrows the ground state's gap by 0.08 eV. Unless it is said below, a deep level stays put while those edges move, so its depth changes by that edge's shift.", "The level (+1/−1) takes more than one electron at once (negative U), and there the charge 0 lies 0.40 eV higher by a hydrogen-like estimate.", "At a charge of +1, it has 1 Cu at 1.72 Å and 1 Te at 1.79 Å. At a charge of −1, it has 1 Si at 1.50 Å and 1 Mg at 2.08 Å, and one Si atom has moved 0.7 Å towards it."]}, "run_times": {"this_property": ["Our DFT code, r²SCAN single point, 2 runs (8 atoms): 10 s (60 k-points) and 24 s (200 k-points) on 4 vCPUs (AMD EPYC).", "Our DFT code, r²SCAN single point with band energies, 2 runs (8 atoms, 60 k-points): 10 s (bands at 21 k-points) and 30 s (bands at 106 k-points) on 4 vCPUs (AMD EPYC).", "Our DFT code, HSE06 single point with band energies (8 atoms, 75 k-points, bands at 5 k-points): 2.0 min on 16 vCPUs (AMD EPYC).", "Our DFT code, r²SCAN single point with band energies (8 atoms, 100 k-points, bands at 4 k-points): 13 s on 4 vCPUs (AMD EPYC).", "Our DFT code, r²SCAN DFPT Γ-point phonons, permittivity and Born charges with their ground state (8 atoms, 120 k-points, further k-points of its own for the field's response): 71 s on 16 vCPUs (AMD EPYC).", "pydefect, finite-size charge corrections, 13 runs: 1 to 2 s each on 4 vCPUs (AMD EPYC), summing to 25 s.", "Its runs, timed or not, include those on the perfect crystal, and any on an element, but not those behind its hull of competing phases."]}}